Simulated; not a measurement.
{"formula": "LiV3O6(TeO3)2", "space_group": "P-1", "property": "effective masses", "method": {"name": "r²SCAN without spin–orbit coupling or phonons, as the bare bands' conductivity masses, averaged over each edge's carriers at 300 K", "program": "The DFT code and BoltzTraP2 26.3.1"}, "notes": ["A carrier's mass is the harmonic mean over directions.", "The distance to the next band is the least at one k-point, among the states within 0.1 eV of the edge.", "Values are capped at 50 mₑ. A heavier mass is only rough, and the interpolation's noise can make it far too light.", "Coordinates of k are in the reciprocal axes of the conventional cell.", "The remaining notes are on the crystal's structure and ground state.", "In our tests on thirteen oxides of pentavalent V, the gap in r²SCAN was from 13% narrower than the measured one to 30% wider, and more often wider."], "caution": "Some of these results are doubtful; see the notes after them.", "values": {"electron_mass_mₑ": 3.7, "electron_masses_by_direction_mₑ": {"along c": 1.6, "at 4° from a": 5.9, "normal to the ac plane": "over 50"}, "electron_density_of_states_mass_mₑ": 6.2, "effective_density_of_conduction_states_at_300_K_per_cm3": 3.9e+20, "conduction_bottom_at": "zone-boundary point k = (0.5, −0.5, 0)", "distance_to_the_next_conduction_band_eV": 0.03, "hole_mass_mₑ": 2.3, "hole_masses_by_direction_mₑ": {"along [101]": 1.0, "at 25° from [1−1−1]": 4.7, "at 13° from the normal to the ac plane": 7.0}, "hole_density_of_states_mass_mₑ": 3.0, "effective_density_of_valence_states_at_300_K_per_cm3": 1.3e+20, "valence_top_at": "zone-boundary point k = (0.5, −0.5, 0)", "distance_to_the_next_valence_band_eV": 0.03}, "structure": {"cell": {"a": 6.208, "b": 7.189, "c": 10.637, "alpha": 92.16, "beta": 93.18, "gamma": 104.29}, "sites": [["Li", "2i", 0.2101, 0.2495, 0.3926], ["V", "2i", 0.3385, 0.7874, 0.7483], ["V", "2i", 0.3806, 0.8052, 0.083], ["V", "2i", 0.3856, 0.7725, 0.4204], ["Te", "2i", 0.1338, 0.1781, 0.7105], ["Te", "2i", 0.1692, 0.2192, 0.0935], ["O", "2i", 0.0909, 0.9045, 0.7098], ["O", "2i", 0.1468, 0.8733, 0.3845], ["O", "2i", 0.1525, 0.9487, 0.0946], ["O", "2i", 0.1807, 0.5761, 0.7449], ["O", "2i", 0.2061, 0.6004, 0.0776], ["O", "2i", 0.2749, 0.5477, 0.4088], ["O", "2i", 0.2948, 0.2211, 0.5654], ["O", "2i", 0.3621, 0.2683, 0.9611], ["O", "2i", 0.3767, 0.8799, 0.9068], ["O", "2i", 0.3754, 0.2745, 0.235], ["O", "2i", 0.4182, 0.8417, 0.5816], ["O", "2i", 0.4796, 0.844, 0.2456]], "relaxed_in": "r²SCAN", "starting_structure": "a measured one from the Crystallography Open Database"}, "ground_state": {"method": "r²SCAN", "program": "dft", "energy_above_hull_meV_per_atom": 0, "magnetic_order": "none"}, "notes_on_the_results": {"notes": ["Electrons, whose edge lies at the zone-boundary point k = (0.5, −0.5, 0): 1.57 mₑ along c, 5.93 at 4° from a and 220 normal to the ac plane, with a harmonic mean of 3.70. Their density-of-states mass, with all bands and valleys, is 6.18 mₑ. At the edge's own wavevector, the next band lies 0.14 eV higher. Among the states within 0.1 eV of the edge, that vertical distance falls to about 0.03 eV."], "on_the_method": {"known_error": "We have no test on bands as narrow as its electrons', whose masses depend strongly on the functional, and whose real carriers often hop as small polarons, while in our tests the holes' masses of nine semiconductors were 13% off HSE06's."}}, "run_times": {"this_property": ["r²SCAN single point with band energies, 5 runs (36 atoms, 24 k-points): from 24 s (bands at 62 k-points) to 87 s (bands at 320 k-points) on 16 vCPUs (AMD EPYC), summing to 5.0 min.", "BoltzTraP2, band interpolation and Boltzmann transport (36 atoms, 7 bands, 586 irreducible k-points): 7 s on 4 vCPUs (AMD EPYC).", "Together these used 81 vCPU-minutes."]}}